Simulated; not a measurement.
{"formula": "Ni3PS", "space_group": "P2_1/m", "property": "Bader charges", "method": {"name": "r²SCAN, with Bader's analysis of the density", "program": "our DFT code", "known_error": "In our tests on over 100 crystals, our DFT code's and VASP's mean charges of an element differed by 0.01 e in the median, and by about 0.3 e at most, in perchlorates, where our DFT code's match a calculation with all the electrons."}, "notes": ["Sites are numbered by element in the order of the structure's list, and are given only where an element's atoms differ by 0.05 e or more.", "A Bader charge is not an oxidation state: in a salt it's usually smaller, and in an alloy it also counts how the atoms share the space.", "Our own script averages the atoms' charges, and gives any maximum of the density on a bond between two like atoms of a non-metal or metalloid to those atoms.", "Electrons between the atoms, as in an electride, count as an atom's unless the density has a maximum there."], "values": {"mean_charges_e": {"Ni": 0.32, "P": -0.33, "S": -0.65}, "charges_of_unlike_sites_e": {"Ni1": 0.27, "Ni2": 0.28, "Ni3": 0.43}, "mean_basin_volumes_Å3": {"Ni": 11.1, "P": 15.1, "S": 20.0}}, "structure": {"cell": {"a": 5.087, "b": 3.664, "c": 7.343, "beta": 91.03}, "sites": [["Ni", "2e", 0.0003, 0.25, 0.3732], ["Ni", "2e", 0.5024, 0.25, 0.3781], ["Ni", "2e", 0.9986, 0.25, 0.8732], ["P", "2e", 0.2515, 0.25, 0.6273], ["S", "2e", 0.2495, 0.25, 0.1276]], "relaxed_in": "r²SCAN", "starting_structure": "a calculated one from the Alexandria database"}, "ground_state": {"method": "r²SCAN", "program": "our DFT code", "energy_above_hull_meV_per_atom": 69, "magnetic_order": "none"}, "run_times": {"this_property": ["Our DFT code, r²SCAN single point with Bader charges (10 atoms, 630 k-points): 17 s on 16 vCPUs (AMD EPYC)."]}}